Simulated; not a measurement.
{"reaction": "IrCl3 + NH3 → IrCl2(NH2) + HCl", "what": "Exchange of Cl in iridium trichloride with NH3, in the gas", "ligands": {"NH2": "amido"}, "about": "Each species is calculated as one uncharged molecule in vacuum, in its lowest form found, whatever its form in a real solid, liquid or vapour. Molecules are chosen to fill series, and some have never been made.", "series": ["Exchange of Cl in MCl3 with NH3, in the gas", "Exchange of X in IrX3 with NH3, in the gas", "Exchange of Cl in IrCl3 with a co-reactant, in the gas"], "method": {"program": "Our DFT code, in Gaussian basis sets, with all electrons and scalar relativity (X2C).", "structures": "Shapes, conformers and spins were searched with the learned potential OrbMol-v2. The lowest few of each spin were then relaxed in PBE0-D3(BJ), which also gave the harmonic vibrations. That used x2c-TZVPPall on C and H, and the energies' basis on other atoms.", "energies": "Single points on those structures, each with a search for lower electronic states, in x2c-TZVPPall (quadruple zeta from K on) with added diffuse functions, and with no counterpoise correction. Open shells are unrestricted, and so is a singlet where that lowers it. Each species has the spin that is lowest in ωB97M-V, which is the main method. ωB97M(2) is a double hybrid. Its second-order term can fail badly for a partly filled d shell, above all in the first row.", "CCSD(T)": "On restricted Hartree–Fock orbitals, in x2c-TZVPPall, plus MP2's change on going to x2c-QZVPPall with added diffuse functions. Hf to Hg instead have cc-pwCVTZ-PP and cc-pwCVQZ-PP, with core potentials. The valence is correlated, with any shells just under it, and the rest is frozen. It isn't extrapolated to a complete basis. Where CCSD(T)'s reference wasn't Hartree–Fock's lowest determinant, both runs of MP2 kept that reference, by maximum overlap. ", "ωB97M-V in PySCF": "A repeat in a second code, PySCF, on the same structures, in def2-TZVPPD, which has core potentials beyond Kr and otherwise no relativity.", "thermal_terms": "An ideal gas at 1 bar, of rigid rotors with PBE0-D3(BJ)'s unscaled harmonic vibrations. The entropy of modes under about 100 cm⁻¹ is damped by Grimme's formula. Only one conformer counts, so entropies and free energies of floppy molecules are rough. All the methods share these terms, and the spin–orbit shift.", "charges_and_bond_orders": "Intrinsic charges and spin populations come from our DFT code's own form of intrinsic atomic orbitals, and bond orders are Wiberg–Mayer indices in similar orbitals.", "spin_orbit_coupling": "Its shift is that of self-consistent two-component PBE0, in a triple-zeta basis with spin–orbit core potentials on heavy atoms. A light degenerate radical has its first-order lowering instead, and a free F, Cl or Br atom has its hydride's shift plus that lowering (an atom's from our DFT code's built-in PBE atom)."}, "check_against_measurements": "This reaction counts as unchecked, as the check had too few cases like it. On 30 measured exchange enthalpies (nearly all the mean, per ligand, of replacing all of a centre's halides, methyls or hydrides with HF or water), ωB97M-V is off by a mean of 5 kJ/mol (11%), and passes the marks that were set beforehand.", "check_of_the_search": "Of 139 random reactions that were searched again, with 2.5 times the effort and other random starts, 0 of 263 species and 2 of 32 saddles came out over 4 kJ/mol lower. The largest fall in a barrier was 41 kJ/mol (13%). The reaction enthalpies moved by a mean of 0.1 kJ/mol (0.04%). That leaves out 1 whose repeat hadn't ended.", "doubts": ["Some of these results are doubtful; see the notes after them."], "products_less_reactants": {"enthalpy_at_298_K_kJ_per_mol": {"ωB97M-V": -6.6, "PBE0-D3(BJ)": -4.4, "r²SCAN-D4": 3.1, "ωB97M(2)": -21.2, "CCSD(T)": -20.3, "ωB97M-V in PySCF": -6.8}, "agreement": "The 6 values leave its sign open, as at least one is within 4 kJ/mol of zero. They span 24 kJ/mol, or 369% of ωB97M-V's.", "its_parts_kJ_per_mol": {"ωB97M-V electronic energy": -13.5, "spin–orbit shift": 14.0, "PBE0-D3(BJ) zero-point energy": -5.6, "heating to 298 K": -1.4}, "PBE0-D3(BJ)_entropy_at_298_K_J_per_mol_K": -22, "ωB97M-V_Gibbs_energy_at_1_bar_kJ_per_mol": {"298 K": 0, "500 K": 4, "700 K": 7}, "D3(BJ)_dispersion's_part_of_PBE0's_value_kJ_per_mol": 0.2}, "barrier": {"path": "One step, in the reactant's spin, in which one molecule of the co-reactant binds to the centre, and passes a hydrogen to the leaving ligand's donor atom. No other mechanism was searched, and one may be faster. No saddle in the product's spin was searched, nor the crossing to it, so the real rate may be higher or lower by powers of ten. Any complex of the two reactants isn't calculated here. Where a Lewis acid meets a base such as NH3 or H2O, the barrier from their complex can be higher by 100 kJ/mol or more.", "search": "It's the lowest found in 16 tries with the learned potential OrbMol-v2, refined in PBE0-D3(BJ). It was followed downhill to both sides in PBE0-D3(BJ) too.", "check_against_measurements": "This kind of step is unchecked, as the check had no such case. A check on 9 measured activation energies (of β-hydride elimination from alkyls of B, Al and Ga, and of the decay of SiH4, Si2H6 and GeH4) missed its marks, as only 5 gave a saddle in PBE0. With ωB97M-V added for such saddles, 9 of the same cases give one, and ωB97M-V is off by a mean of 10 kJ/mol (6.3%), and most on Si2H6, whose saddle lies under its products. Its changes between like molecules are 83% off, and too few are clear for a verdict.", "notes": ["The saddle is a triplet, and leads to products of that spin or to their complex. Reaching the singlet product needs a change of spin, and a saddle in that spin may lie lower."], "from_the_separate_reactants_to_the_saddle_without_tunnelling": {"enthalpy_at_298_K_kJ_per_mol": {"ωB97M-V": 2.8, "PBE0-D3(BJ)": 4.0, "r²SCAN-D4": 4.0, "ωB97M(2)": 0.8, "CCSD(T)": 8.8, "ωB97M-V in PySCF": 1.7}, "agreement": "The 6 values leave its sign open, as at least one is within 4 kJ/mol of zero. They span 8 kJ/mol.", "its_parts_kJ_per_mol": {"ωB97M-V electronic energy": 11.6, "spin–orbit shift": 0.0, "PBE0-D3(BJ) zero-point energy": -4.7, "heating to 298 K": -4.0}, "PBE0-D3(BJ)_entropy_at_298_K_J_per_mol_K": -143, "ωB97M-V_Gibbs_energy_at_1_bar_kJ_per_mol": {"298 K": 45, "500 K": 74, "700 K": 102}, "D3(BJ)_dispersion's_part_of_PBE0's_value_kJ_per_mol": -9.4}, "saddle_in_PBE0-D3(BJ)": {"imaginary_wavenumber_cm⁻¹": 348, "breaking": [{"bond": "N–H", "length_Å": 1.933, "order": 0.11}, {"bond": "Ir–Cl", "length_Å": 2.467, "order": 0.3}], "forming": [{"bond": "Cl–H", "length_Å": 1.324, "order": 0.8}, {"bond": "Ir–N", "length_Å": 1.942, "order": 0.84}], "moving_hydrogen's_intrinsic_charge_e": 0.26, "centre's_intrinsic_charge_e": 0.83, "atoms_Å": "Ir 0.000 0.000 0.000; Cl -0.913 -0.327 -2.008; Cl -1.724 0.939 1.009; Cl 2.215 -0.680 -0.848; N 0.994 -0.105 1.665; H 2.442 -0.301 0.401; H 0.733 0.506 2.428; H 1.208 -1.028 2.021"}}, "rates": {"method": "Transition-state theory for this one path, with no tunnelling or recrossing, for a free precursor molecule in 100 Pa of the co-reactant. It's capped where the step or its reverse would outrun the collisions of hard spheres 5 Å across. Where the two bind by over about 90 kJ/mol, most of the precursor can be held as their complex, and reacts more slowly than this. No saddle in the product's spin was searched, nor the crossing to it, so the real rate may be higher or lower by powers of ten. It's the forward rate alone, in the high-pressure limit, so a small molecule at a reactor's pressure can be far slower, and a surface far faster. The rates aren't checked against measurements, and an error of 10 kJ/mol changes one 8-fold at 300 °C. The methods share their entropies, whose error can be tenfold too, and isn't in the spread.", "200 °C": {"log10_of_the_rate_per_s": {"ωB97M-V": 2.2, "PBE0-D3(BJ)": 2.1, "r²SCAN-D4": 2.1, "ωB97M(2)": 2.4, "CCSD(T)": 1.5}, "spread_across_methods_in_powers_of_ten": 0.9, "in_ωB97M-V": {"set_by": "the saddle", "ΔH_kJ_per_mol": 4, "log10_of_the_prefactor_of_exp(−ΔH/RT)_per_s": 2.7}}, "300 °C": {"log10_of_the_rate_per_s": {"ωB97M-V": 2.4, "PBE0-D3(BJ)": 2.3, "r²SCAN-D4": 2.2, "ωB97M(2)": 2.5, "CCSD(T)": 1.8}, "spread_across_methods_in_powers_of_ten": 0.7, "in_ωB97M-V": {"set_by": "the saddle", "ΔH_kJ_per_mol": 5, "log10_of_the_prefactor_of_exp(−ΔH/RT)_per_s": 2.8}}, "400 °C": {"log10_of_the_rate_per_s": {"ωB97M-V": 2.5, "PBE0-D3(BJ)": 2.4, "r²SCAN-D4": 2.4, "ωB97M(2)": 2.7, "CCSD(T)": 2.0}, "spread_across_methods_in_powers_of_ten": 0.6, "in_ωB97M-V": {"set_by": "the saddle", "ΔH_kJ_per_mol": 6, "log10_of_the_prefactor_of_exp(−ΔH/RT)_per_s": 3.0}}}, "species": [{"species": "IrCl3", "name": "iridium trichloride", "formula": "Cl3Ir", "spin": "triplet", "⟨S²⟩_in_ωB97M-V": 2.015, "spins_tried": ["singlet", "triplet", "quintet"], "electronic_energies_of_other_low_spins_over_this_one_kJ_per_mol": {"singlet": {"ωB97M-V": 21.7, "PBE0-D3(BJ)": 20.7, "r²SCAN-D4": 18.8, "ωB97M(2)": 11.1}}, "starts_relaxed": {"by the learned potential": 54, "by DFT, until clearly higher": 15}, "in_PBE0-D3(BJ)": {"bonds_to_the_centre": [{"ligand": "Cl", "count": 3, "distances_Å": {"Ir–Cl": 2.174}, "bond_order": 0.97, "relaxed_force_constant_N_per_m": 315, "ligand's_intrinsic_charge_e": -0.2}], "angles_degrees": {"Cl–Ir–Cl": [103, 154]}, "centre's_charge_e": {"intrinsic": 0.77, "Bader": 0.97}, "centre's_intrinsic_spin_population": 1.38, "dipole_moment_D": 0.98, "highest_filled_level_eV": -7.67, "orbital_gap_eV": 3.01, "zero_point_energy_kJ_per_mol": 9.3, "entropy_at_298_K_J_per_mol_K": 354, "strongest_harmonic_infrared_bands_[cm⁻¹,km/mol]": [[408, 12], [418, 126]], "atoms_Å": "Ir 0.000 0.000 0.000; Cl -0.477 1.167 -1.771; Cl -1.819 0.128 1.182; Cl 2.036 -0.660 -0.375"}}, {"species": "NH3", "name": "ammonia", "formula": "H3N", "smiles": "N", "spin": "singlet"}, {"species": "IrCl2(NH2)", "name": "amidodichloroiridium", "formula": "H2Cl2IrN", "spin": "singlet", "spins_tried": ["singlet", "triplet", "quintet"], "electronic_energies_of_other_low_spins_over_this_one_kJ_per_mol": {"triplet": {"ωB97M-V": 30.3, "PBE0-D3(BJ)": 33.9, "r²SCAN-D4": 29.9, "ωB97M(2)": 44.5}}, "starts_relaxed": {"by the learned potential": 58, "by DFT, until clearly higher": 16}, "in_PBE0-D3(BJ)": {"bonds_to_the_centre": [{"ligand": "Cl", "count": 2, "distances_Å": {"Ir–Cl": 2.169}, "bond_order": 0.83, "relaxed_force_constant_N_per_m": 309, "ligand's_intrinsic_charge_e": -0.31}, {"ligand": "NH2", "count": 1, "distances_Å": {"Ir–N": 1.788}, "bond_order": 1.24, "relaxed_force_constant_N_per_m": 592, "ligand's_intrinsic_charge_e": -0.03}], "angles_degrees": {"Cl–Ir–Cl": [125], "Cl–Ir–N": [117]}, "centre's_charge_e": {"intrinsic": 0.66, "Bader": 0.92}, "dipole_moment_D": 3.81, "highest_filled_level_eV": -6.68, "orbital_gap_eV": 3.56, "zero_point_energy_kJ_per_mol": 76.4, "entropy_at_298_K_J_per_mol_K": 337, "strongest_harmonic_infrared_bands_[cm⁻¹,km/mol]": [[432, 52], [640, 156], [837, 41], [3486, 58], [3605, 40]], "atoms_Å": "Ir 0.000 0.000 0.000; Cl -0.129 -2.140 -0.329; Cl 0.231 1.498 -1.552; N -0.094 0.576 1.690; H 0.729 0.691 2.270; H -0.976 0.813 2.132"}}, {"species": "HCl", "name": "hydrogen chloride", "formula": "HCl", "smiles": "Cl", "spin": "singlet"}], "notes_on_the_results": {"doubts": ["Our DFT code warned of IrCl3 in CCSD(T) (reference not lowest), so that method's value is less sure.", "CCSD(T) is unsure for the saddle, whose T1 diagnostic is 0.056."]}, "run_times": ["search over shapes, conformers and spins, with the learned potential OrbMol-v2, 4 runs (2 to 6 atoms): 9 to 81 s each on 4 vCPUs (AMD EPYC).", "PBE0-D3(BJ) relaxations and vibrations, in our DFT code, 4 runs (2 to 6 atoms): 4 to 3,047 s each on 4 vCPUs (AMD EPYC).", "single points in four functionals, with PBE0's charges and bond orders, in our DFT code, 7 runs (2 to 8 atoms): 8 to 238 s each on 4 vCPUs (AMD EPYC).", "PBE0 single points without and with spin–orbit coupling, in our DFT code, 5 runs (2 to 8 atoms): 3 to 57 s each on 4 vCPUs (AMD EPYC).", "CCSD(T) in a triple-zeta basis, and MP2 in a quadruple-zeta one, in our DFT code, 2 runs (4 atoms): 519 to 1,250 s each on 8 vCPUs (AMD EPYC, Intel Xeon).", "CCSD(T) in a triple-zeta basis, and MP2 in a quadruple-zeta one, in our DFT code, 2 runs (2 to 4 atoms): 3 s each on 4 vCPUs (AMD EPYC).", "CCSD(T) in a triple-zeta basis, and MP2 in a quadruple-zeta one, in our DFT code, 2 runs (6 to 8 atoms): 31 to 830 s each on 16 vCPUs (AMD EPYC).", "search for the saddle point, with the learned potential OrbMol-v2 (8 atoms): 95 s on 4 vCPUs (AMD EPYC).", "PBE0-D3(BJ) saddle search and vibrations, in our DFT code (8 atoms): 1,613 s on 4 vCPUs (AMD EPYC)."]}